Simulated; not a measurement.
{"formula": "MgCdTe2", "space_group": "Pmn2_1", "property": "self-trapping of a carrier as a small polaron", "of": {"carrier": "electron"}, "method": {"name": "r²SCAN+rVV10 supercell at one k-point, searched from several distortions in PBEsol, with the carrier's self-interaction avoided by taking its energy from an orbital of the distorted, neutral cell and its forces from a run with a twentieth of it", "program": "VASP 6.6.1, with our DFT code for the permittivities", "known_error": "In 34 cases in oxides and halides, of which only three were free holes, it agreed with measurement on whether a carrier traps itself."}, "notes": ["A starting distortion around a single atom was calculated for Cd, and for no other element.", "The values leave out spin–orbit coupling.", "The remaining notes are on the crystal's structure and ground state.", "The gap in r²SCAN+rVV10 is typically 20 to 30% too narrow, by our tests.", "With spin–orbit coupling a gap in r²SCAN+rVV10 is usually too narrow, so it needn't be nearer the real one than the gap without."], "caution": "Some of these results are doubtful; see the notes after them.", "values": {"trapping_energy_eV": 0.0}, "structure": {"cell": {"a": 4.587, "b": 7.908, "c": 7.498}, "sites": [["Mg", "2a", 0, 0.0815, 0], ["Cd", "2a", 0, 0.4142, 0.4996], ["Te", "2a", 0, 0.0777, 0.372], ["Te", "2a", 0, 0.4134, 0.8768]], "relaxed_in": "r²SCAN+rVV10", "starting_structure": "a calculated one from the Alexandria database"}, "ground_state": {"method": "r²SCAN+rVV10", "program": "our DFT code", "energy_above_hull_meV_per_atom": 3, "magnetic_order": "none"}, "notes_on_the_results": {"notes": ["The supercell has 48 atoms, and its images lie 10.9 Å apart. In that cell, at one mean-value k-point, away from Γ, VASP relaxed one starting distortion with PBEsol, in which it never bound the electron, and then that one with r²SCAN+rVV10. In r²SCAN+rVV10, at that k-point, the undistorted cell's lowest empty orbital is 53% on Te and 44% on Cd, counting only what lies within spheres about the atoms, which would miss much of it if it is s-like.", "No self-trapped electron was found. From the likeliest starting structure it spread too far to count as localised in both functionals, even when the forces that it exerts on the atoms were artificially increased. So the trapping energy is given as 0. A large polaron, wider than the cell, isn't ruled out.", "Another form of this crystal is 1 meV per atom lower, so this one may be unstable to a distortion that this supercell can't hold."]}, "run_times": {"this_property": ["Our DFT code, r²SCAN single point, 2 runs (8 atoms): 7 s (45 k-points) and 14 s (144 k-points) on 4 vCPUs (AMD EPYC).", "Our DFT code, r²SCAN single point with band energies, 2 runs (8 atoms, 45 k-points): 6 s (bands at 4 k-points) and 11 s (bands at 48 k-points) on 4 vCPUs (AMD EPYC).", "Our DFT code, r²SCAN DFPT Γ-point phonons, permittivity and Born charges with their ground state (8 atoms, 54 k-points, further k-points of its own for the field's response): 58 s on 16 vCPUs (AMD EPYC).", "pydefect, finite-size charge corrections: 3 s on 4 vCPUs (AMD EPYC)."]}}